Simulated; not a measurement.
{"formula": "CuAsS", "space_group": "Pnma", "property": "Seebeck coefficient against doping and temperature", "of": {"carriers": "electrons"}, "method": {"name": "Boltzmann equation at a constant relaxation time, on r²SCAN's bands with spin–orbit coupling", "program": "The DFT code and BoltzTraP2 26.3.1", "known_error": "In our tests on six undoped semimetals at 300 K, it had the wrong sign in four, and missed the measured coefficients by 9 to 177 μV/K. In our tests on 18 doped crystals with gaps under 1 eV in r²SCAN, it missed 76 measured coefficients by 24 μV/K in the median, and nine in ten by under 100. Our checks add no k-points between the lines that a note describes, so a value can occasionally be off by several times what they show, above all where many bands cross near an edge, as in a supercell."}, "notes": ["Each mass is that of one parabolic band with as many electrons and the same conductivity or Seebeck coefficient. Those are of the electrons alone, and count the undoped crystal's own among them.", "The values without an axis are for grains of all orientations side by side.", "While one sign of carrier conducts, the coefficient depends on how the relaxation time changes with energy, and not on its length. The second set of values has scattering in proportion to the density of states, which in doped crystals missed measurements by more, nearly always falling short, and sometimes had the wrong sign. Among undoped semimetals it had the measured sign in CoSi, NbP, NbAs and TaAs, but on r²SCAN's bands not in Fe₂VAl.", "Doping only moves the Fermi level in the static crystal's bands, which is crude at 10²¹ per cm³. Phonon drag and polarons are left out, and whether the crystal can be so doped or so heated isn't calculated.", "The remaining notes are on the crystal's structure and ground state.", "r²SCAN puts Cu's and Ag's filled d levels too high, so such a compound's gap is typically 0.6 to 1.1 eV too narrow, and can close."], "caution": "Some of these results are doubtful; see the notes after them.", "values": {"net_doping_per_cm3": [1e+18, 1e+19, 1e+20, 1e+21], "seebeck_coefficient_microvolt_per_K": {"300 K": [-63, -121, -129, -36], "600 K": [-68, -89, -168, -69], "900 K": [-59, -68, -134, -95]}, "seebeck_coefficient_with_scattering_by_density_of_states_microvolt_per_K": {"300 K": [2, -20, -41, -27], "600 K": [2, -5, -53, -55], "900 K": [-13, -16, -47, -70]}, "seebeck_coefficient_by_axis_microvolt_per_K": {"a": {"300 K": [-90, -136, -107, 11], "600 K": [3, -20, -115, -11], "900 K": [null, null, -8, -71]}, "b": {"300 K": [-76, -132, -136, -41], "600 K": [-119, -136, -188, -76], "900 K": [-133, -140, -180, -100]}, "c": {"300 K": [6, -64, -114, -14], "600 K": [57, 36, -98, -33], "900 K": [92, 84, 4, -56]}}, "conductivity_over_relaxation_time_1e18_per_ohm_m_s": {"300 K": [1.5, 1.7, 7.5, 56], "600 K": [4.4, 4.5, 8.0, 55], "900 K": [8.8, 8.9, 11, 54]}, "conductivity_over_relaxation_time_by_axis_1e18_per_ohm_m_s": {"a": {"300 K": [0.6, 0.75, 3.2, 9.5], "600 K": [1.8, 1.8, 2.8, 8.9], "900 K": [3.8, 3.7, 3.8, 8.9]}, "b": {"300 K": [3.0, 3.6, 16, 140], "600 K": [8.8, 9.3, 18, 140], "900 K": [18, 18, 25, 140]}, "c": {"300 K": [0.81, 0.86, 3.1, 14], "600 K": [2.5, 2.5, 3.2, 13], "900 K": [5.0, 4.9, 4.7, 12]}}, "undoped_seebeck_coefficient_microvolt_per_K": {"300 K": -55, "600 K": -66, "900 K": -58}, "undoped_seebeck_coefficient_with_scattering_by_density_of_states_microvolt_per_K": {"300 K": 4, "600 K": 2, "900 K": -12}, "undoped_seebeck_coefficient_by_axis_microvolt_per_K": {"a": {"300 K": -83, "600 K": 5, "900 K": null}, "b": {"300 K": -68, "600 K": -117, "900 K": -132}, "c": {"300 K": 15, "600 K": 59, "900 K": 93}}, "undoped_conductivity_over_relaxation_time_1e18_per_ohm_m_s": {"300 K": 1.5, "600 K": 4.4, "900 K": 8.8}, "undoped_conductivity_over_relaxation_time_by_axis_1e18_per_ohm_m_s": {"a": {"300 K": 0.59, "600 K": 1.8, "900 K": 3.8}, "b": {"300 K": 3.0, "600 K": 8.8, "900 K": 18}, "c": {"300 K": 0.82, "600 K": 2.5, "900 K": 5.0}}, "undoped_carriers_of_each_sign_per_cm3": {"300 K": 9.2e+18, "600 K": 3.5e+19, "900 K": 8e+19}, "fermi_level_above_the_conduction_band_bottom_eV": {"300 K": [0.0, 0.02, 0.09, 0.3], "600 K": [-0.01, 0.0, 0.06, 0.29], "900 K": [-0.02, -0.02, 0.03, 0.28]}, "conductivity_mass_in_electron_masses": {"300 K": [0.33, 0.33, 0.38, 0.5], "600 K": [0.4, 0.4, 0.42, 0.51], "900 K": [0.45, 0.45, 0.46, 0.53]}, "seebeck_mass_in_electron_masses": {"300 K": [0.77, 0.8, 1.1, 1.2], "600 K": [1.1, 1.1, 1.2, 1.2], "900 K": [1.2, 1.2, 1.2, 1.1]}, "highest_power_factor_over_relaxation_time_1e10_W_per_m_K2_s": {"300 K": 14, "600 K": 35, "900 K": 54}, "doping_at_that_power_factor_per_cm3": {"300 K": 2e+20, "600 K": 4e+20, "900 K": 6e+20}, "seebeck_coefficient_at_that_power_factor_microvolt_per_K": {"300 K": -96, "600 K": -124, "900 K": -126}, "with_a_coefficient_of_at_least_100_microvolt_per_K": {"highest_power_factor_over_relaxation_time_1e10_W_per_m_K2_s": {"300 K": 14}, "doping_at_that_power_factor_per_cm3": {"300 K": 2e+20}, "seebeck_coefficient_at_that_power_factor_microvolt_per_K": {"300 K": -100}}, "overlap_of_these_bands_eV": 0.01}, "structure": {"cell": {"a": 11.339, "b": 3.77, "c": 5.41}, "sites": [["Cu", "4c", 0.1741, 0.25, 0.0671], ["As", "4c", 0.0134, 0.25, 0.3486], ["S", "4c", 0.3317, 0.25, 0.3272]], "relaxed_in": "r²SCAN", "starting_structure": "a measured one from the Crystallography Open Database"}, "ground_state": {"method": "r²SCAN", "program": "dft", "energy_above_hull_meV_per_atom": 0, "magnetic_order": "none"}, "notes_on_the_results": {"notes": ["The undoped crystal's own electrons and holes change the coefficient by 10 μV/K or more up to 10¹⁹ per cm³ at 300 K, up to 10²⁰ at 600 K and up to 10²⁰ at 900 K, and the second set's often at heavier doping and lower temperature too. Those values hang on the overlap, and on giving electrons and holes the same relaxation time. r²SCAN can close a real gap. HSE06 gives these bands a gap of 0.57 eV.", "The bands have an overlap of 0.01 eV, against a gap or overlap of under 0.05 eV without spin–orbit coupling. A narrow gap or an overlap can change much with the method, and these results with it.", "Within 0.3 eV of their bottom, the conduction bands have minima at a point near k = (0, 0, 0.28) (2 valleys) and at a point near k = (0, 0, 0.35) (2 valleys, 0.08 eV higher). Here k is in the reciprocal axes of the conventional cell. Valleys with a barrier of under 15 meV between them count as one. Where two bands cross, the interpolation can make the crossing look like a valley.", "The sums count the calculated bands' states within 1.2 eV of the band edges, with BoltzTraP2's limit on the Fermi function's argument (fd._FD_XMAX) set to 60. For the second set, our script finds the mean squared velocity at each energy in bins of 0.005 meV, on up to eight randomly shifted k-meshes.", "BoltzTraP2 interpolated the bands from 406 k-points that symmetry leaves distinct, and misses further points near the edges by about 4 meV. The crystal's lattice planes lie up to 11.3 Å apart, so each k-point near a band edge was put on a line of 12 across the zone, at right angles to those planes. As a check, the sums were repeated with lines of half as many, and with a Fourier series that is smoother from one line to the next, and on a coarser mesh of the interpolated bands, each time with other random shifts. That changes the given tables of Seebeck coefficients and conductivities by 5% or less, with a coefficient's size taken as at least 86 μV/K and at most 500. Any that it changes by over 5%, or doesn't give, is null, as is an axis's coefficient wherever its conductivity is. So is any mass or power factor that rests on one, or itself changes by over 10%, or whose best doping isn't settled.", "If the real crystal has a gap, even HSE06 may leave it too narrow or closed, since the structure was relaxed without one, which can move the bonds that set it.", "The undoped values hang on the overlap, and the coefficient above all on the assumption that electrons and holes have the same relaxation time. At 300 and 600 K the two sets disagree even in its sign, so the bands alone don't settle it.", "The highest power factor is sought among the dopings of 10¹⁷ to 10²¹ per cm³ that give the coefficient the carriers' own sign, and leave the Fermi level within 0.5 eV of the overlap. At 300 K its coefficient is under 100 μV/K in size, so the carriers' own conduction of heat would leave a poor thermoelectric."]}, "run_times": {"this_property": ["r²SCAN+SOC single point with band energies, 5 runs (12 atoms, 216 k-points): from 43 s (bands at 4 k-points) to 6.3 min (bands at 176 k-points) on 16 vCPUs, summing to 16 min.", "BoltzTraP2, band interpolation and Boltzmann transport, 4 runs (12 atoms, 9 bands): from 17 s to 34 s (both of those: 406 irreducible k-points) on 4 vCPUs (AMD EPYC), summing to 1.7 min.", "BoltzTraP2, band interpolation and search for valleys (12 atoms, 9 bands, 236 irreducible k-points): 8 s on 4 vCPUs (AMD EPYC).", "Together these used 4.3 vCPU-hours."]}}